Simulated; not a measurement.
{"subject": "GaN with Te on 2.78% of the N sites (1.2×10²¹ cm⁻³)", "series": ["Dopants on 2.78% of the N sites of GaN (1.2×10²¹ cm⁻³)", "Te on N in GaN"], "host": {"name": "GaN", "space_group": "P6_3mc", "conventional_vectors_ang": {"a": [1.592, 2.757, 0.0], "b": [1.592, -2.757, 0.0], "c": [0.0, 0.0, -5.184]}, "about": "Its lattice was relaxed beforehand in our DFT code, with r²SCAN.", "conduction_edge_at": "Γ", "valence_edge_at": "Γ"}, "cell": {"about": "One neutral dopant in a periodic cell with the undoped lattice, so the dopants form an ordered array, all of them substitutional, with no pairs, clusters or compensating defects. It doesn't show whether so much can be dissolved, or how much of it would be active in a real sample. In particular, one neutral dopant can't form a negative DX centre by taking another's electron.", "formula": "Ga36N35Te", "nearest_dopants_apart_ang": 9.6, "vectors_ang": [[4.776, -8.272, 0.0], [-4.776, -8.272, 0.0], [0.0, 0.0, -10.369]]}, "structure": {"method": "r²SCAN in VASP 6.6.1 (our patched build), on a k-mesh of 3×3×3, through Γ, with our own optimiser. PBEsol first relaxed 6 starts with no symmetry in a cell of 72 atoms: the dopant on its site, with its neighbours moved out or in, with a bond broken in either of two ways, and shaken. r²SCAN then relaxed the lowest few there, each with the symmetry that it nearly had, and the best once more with no symmetry and a bond stretched. A form with less symmetry is taken only if it's lower by about 0.03 eV. In r²SCAN, a dopant whose valence differs from the replaced atom's began with a moment, and unless one is given lost it, or was lower without it. A hybrid's own relaxation, which wasn't run, might trap a carrier that this leaves free.", "site": "N site, beside 4 Ga", "point_group": "3m", "keeps_the_site's_symmetry": true, "dopant's_move_ang": 0.09, "bonds_ang": ["Ga 2.408", "Ga 2.408", "Ga 2.408", "Ga 2.443"], "the_replaced_atom's_bonds_ang": ["Ga 1.946", "Ga 1.946", "Ga 1.946", "Ga 1.954"], "atoms_near_the_dopant_ang": ["Te 0.000 0.000 0.000", "Ga 0.000 2.233 0.903", "Ga -1.934 -1.116 0.903", "Ga 1.934 -1.116 0.903", "Ga 0.000 0.000 -2.443", "N -1.615 -2.811 0.077", "N 1.627 2.804 0.077", "N 1.615 -2.811 0.077", "N 3.242 0.007 0.077", "N -1.627 2.804 0.077", "N -3.242 0.007 0.077", "N 0.000 1.909 -2.623", "N -1.653 -0.954 -2.623", "N 1.653 -0.954 -2.623", "Ga 0.000 0.000 3.309", "N 0.000 1.890 2.787", "N -1.637 -0.945 2.787", "N 1.637 -0.945 2.787", "Ga -1.598 -2.754 -1.881", "Ga 1.586 2.761 -1.881", "Ga 1.598 -2.754 -1.881", "Ga 3.184 -0.007 -1.881", "Ga -1.586 2.761 -1.881", "Ga -3.184 -0.007 -1.881", "Ga 0.000 -3.682 0.728", "Ga 3.189 1.841 0.728", "Ga -3.189 1.841 0.728"]}, "lattice_strain": {"method": "r²SCAN in VASP 6.6.1 (our patched build): the doped cell's stress, less the undoped cell's and corrected for the plane waves' cutoff and the forces left on its atoms, over the host's stiffness. This is the strain that would free the cell, to first order, averaged over the dopant's orientations. It includes the free carriers' own effect. The bands below are at the undoped lattice, and the gap's further change is the undoped host's under this strain, in r²SCAN.", "known_error": "Against measured lattices, for 17 dopants in Si, Ge, diamond, GaAs, GaSb and two oxides, the median error in the strain over the dopants' density was 0.25 Å³, or 9%, with every sign right, which passed our check. In those oxides, Nb's in SrTiO₃ was 1% too large, and Sn's in In₂O₃ 37% too small. It has no layered host.", "mean_linear_strain_percent": 1.133, "by_axis_percent": {"across c": 1.08, "along c": 1.239}, "linear_strain_over_the_dopants'_density_ang3": 9.28, "gap's_further_change_eV": -0.24}, "bands": {"method": "Each method is a self-consistent run in VASP 6.6.1 (our patched build) on the structure above, with a Gaussian smearing of 0.08 eV and no spin–orbit coupling. Our own script unfolds its orbitals by projecting them on the host's Bloch states. A doped cell's band edge is where most of the weight of the host's edge state has gone, so the dopant's own states may lie in the gap beyond it. Where the dopant splits degenerate states, an edge or valley is the mean of those that fold onto one k-point of the cell. Changes are from the same cell with no dopant, and an edge's own shift is against the mean potential at the cores of the host's atoms beyond the dopant's neighbours. A share on an atom is that of the weight within all the atoms' spheres. Carriers count as free where over half of their orbital (or 35%, if that gives a whole number of them) lies on the host's few states nearest the edge, or nearly all on its nearest dozen, and the edge itself holds some. Two filled orbitals that share one such state evenly count as one. The plane waves reach 430 eV, with the PAW files Ga_d_GW, N_GW and Te_GW. The undoped host's Fermi surface for that many carriers comes from fine k-meshes of its primitive cell, in the same method, at 0 K, and gives the rigid bands' values. The unfolded band's shift and slope at one pair of k-points then give the values with the dopant, and those with the same carriers in a uniform background in its place. Those points lie away from the array's Bragg planes, on HSE06's surface for the nearest of 0.5, 1, 2 or 3 carriers in the cell. An ordered array also slows an orbital just by mixing in the host's states that it folds nearby, as a random alloy wouldn't. So the slope is divided by that which the same mixture of up to 14 of the nearest would have in the rigid bands. The Fermi level and the edges keep the array's repulsion between those states, except among nearly level ones, whose mean is taken. The optical mass is ne²/ε₀ωp², with ωp unscreened, so a measured plasma edge lies lower by about √ε∞. It has no enhancement by phonons. None of these functionals has the carriers' dynamical screening, which narrows a real doped crystal's gap, and only the hybrid has part of their exchange. The absorption edge is the lowest vertical transition that the carriers don't block, whether or not it's allowed, with no excitons or band tails. The band that holds no carriers is taken to shift as its edge does. The array folds host states near the conduction edge onto each other, and the dopant's self-consistent potential mixes them. The scattering potential is the root-mean-square matrix element between those that first become nearly level, about 1.21 eV from the edge and 0.61 Å⁻¹ apart, times the cell's volume. Where a second band is nearly level at the same wavevector, the mean includes the element with it too, which may be zero by symmetry. In the Born approximation the rate of scattering between them goes as its square. It isn't a mobility, and says nothing of scattering between other states. It's left out where the dopant mixes them strongly with further levels. Levels are from the doped cell's valence edge, and their ranges are over the k-points that were run. The dopant's own are the states with over a quarter of their weight on it, within the energies that were looked at. For these levels, an edge that isn't well defined is taken as the undoped cell's, aligned by the potential at the cores, or, in a cell with no free carriers or partly filled band, as its lowest empty level, if that is higher.", "known_error": "The masses missed our check against measured plasma energies: for 10 pairs of host and dopant, HSE06's median error was 32%, and the meta-GGAs' 19 to 34%. In HSE06, Mo in In₂O₃ got no mass, and counts as a miss. P in Ge was within 1%, Sn in In₂O₃ about 10% too light, C in GaAs 45% too heavy, and Nb in SrTiO₃ 65% too light. Two labs' masses for Al in ZnO themselves differ by a factor of 1.8. The rise of the absorption edge, or of the Fermi level over the valence edge, missed our check: for 10 donors in oxides and GaN, HSE06's was always above the measured one, by a median of 0.24 eV, or 82%, and the meta-GGAs' by 0.23 to 0.29 eV. It had the right order in 39 of the 41 pairs of one lab's samples that differ by over 0.05 eV. The gap's narrowing by carriers missed our check: for Si in β-Ga₂O₃ and Zn in GaAs, HSE06 gave only about 12% of that inferred from measurements, and the meta-GGAs about 5%. In our tests on F in ZnO and Al in Si, a cutoff of 620 eV with finer grids moved the meta-GGAs' change of gap, Fermi level and mass by at most 1%. For Al in 54 atoms of Si, a finer k-mesh moved HSE06's by 3%, 1% and under 1%. The array's shape matters. For 147 dopants in two shapes of cell, scaled to one concentration, r²SCAN's change of gap differed by a median of 0.012 eV (28% of it), and for one in ten by over 0.04 eV, or more than its own size. Between two shapes of cell, for 120 donors and acceptors in r²SCAN, the dopant's effect on the Fermi level differed by a median of 0.006 eV (2% of its depth), and for one in ten by over 0.04 eV (9%). Its effect on the mass differed by under 4% of the mass for nine in ten.", "HSE06, a screened hybrid": {"k_mesh": "2×2×2, shifted off Γ", "spin": "It was run without spin.", "outcome": "Each dopant gives 1 free electron to the host's conduction band, or 1.2×10²¹ cm⁻³.", "undoped_gap_eV": 3.199, "conduction_edge": {"shift_eV": -0.154, "weight_kept_percent": 92, "on_the_dopant_percent": 0.7}, "valence_edge": {"note": "It isn't well defined, since the dopant spreads its weight over levels that lie well apart.", "split_between": [{"shift_eV": -0.237, "weight_percent": 51}, {"shift_eV": 0.358, "weight_percent": 43}]}, "free_electrons": {"with_the_dopant": {"fermi_level_above_the_conduction_edge_eV": 1.303, "optical_mass_in_electron_masses": 0.449, "unscreened_plasma_energy_eV": 1.94}, "undoped_in_a_uniform_background": {"gap_change_eV": -0.132, "fermi_level_above_the_conduction_edge_eV": 1.37, "absorption_edge's_rise_eV": 1.433, "optical_mass_in_electron_masses": 0.436, "unscreened_plasma_energy_eV": 1.97}, "undoped_with_rigid_bands": {"fermi_level_above_the_conduction_edge_eV": 1.329, "absorption_edge's_rise_eV": 1.524, "optical_mass_in_electron_masses": 0.446, "optical_mass_by_axis": {"across c": 0.464, "along c": 0.412}, "unscreened_plasma_energy_eV": 1.94, "states_at_the_fermi_level_per_eV_cm3": 2e+21}}, "band_at_the_fermi_surface": {"slope_over_the_undoped_band's": 0.99, "with_only_the_seven_nearest_put_down_to_the_array": 0.98, "with_the_array's_own_slowing": 0.92, "weight_kept_percent": 85, "on_the_dopant_percent": 0.6, "mostly_in_its_shell": "p", "on_the_replaced_atom_when_undoped_percent": 1.8}, "scattering_potential_for_electrons_eV_ang3": 110.0, "impurity_bands_in_the_gap": [{"mean_eV": 0.21, "range_eV": [0.07, 0.36], "filled_percent": 100, "on_the_dopant_percent": 29, "on_its_neighbours_percent": 10, "can_hold_electrons": 2}], "dopant's_own_levels": [{"shell": "p", "lies": "in the valence band", "mean_eV": -0.17, "range_eV": [-0.3, -0.13], "filled_percent": 100, "on_the_dopant_percent": 28}, {"shell": "p", "lies": "in the gap", "mean_eV": 0.23, "range_eV": [0.16, 0.35], "filled_percent": 100, "on_the_dopant_percent": 29}], "energies_looked_at_eV": [-1.1, 6.5]}, "r²SCAN, a meta-GGA": {"k_mesh": "4×4×4, shifted off Γ", "spin": "It was run without spin.", "outcome": "Each dopant gives 1 free electron to the host's conduction band, or 1.2×10²¹ cm⁻³.", "undoped_gap_eV": 2.327, "conduction_edge": {"shift_eV": -0.045, "weight_kept_percent": 93, "on_the_dopant_percent": 0.7}, "valence_edge": {"note": "It isn't well defined, since the dopant spreads its weight over levels that lie well apart.", "split_between": [{"shift_eV": -0.236, "weight_percent": 44}, {"shift_eV": 0.279, "weight_percent": 49}]}, "free_electrons": {"with_the_dopant": {"fermi_level_above_the_conduction_edge_eV": 1.285, "optical_mass_in_electron_masses": 0.477, "unscreened_plasma_energy_eV": 1.88}, "undoped_in_a_uniform_background": {"gap_change_eV": -0.023, "fermi_level_above_the_conduction_edge_eV": 1.343, "absorption_edge's_rise_eV": 1.506, "optical_mass_in_electron_masses": 0.462, "unscreened_plasma_energy_eV": 1.91}, "undoped_with_rigid_bands": {"fermi_level_above_the_conduction_edge_eV": 1.338, "absorption_edge's_rise_eV": 1.524, "optical_mass_in_electron_masses": 0.462, "optical_mass_by_axis": {"across c": 0.482, "along c": 0.428}, "unscreened_plasma_energy_eV": 1.91, "states_at_the_fermi_level_per_eV_cm3": 2e+21}, "rigid_bands'_change_with_spin_orbit_coupling": {"fermi_level's_depth_eV": 0.0, "optical_mass_percent": 0}}, "band_at_the_fermi_surface": {"slope_over_the_undoped_band's": 0.97, "with_only_the_seven_nearest_put_down_to_the_array": 0.95, "with_the_array's_own_slowing": 0.91, "weight_kept_percent": 86, "on_the_dopant_percent": 0.6, "mostly_in_its_shell": "p", "on_the_replaced_atom_when_undoped_percent": 1.8}, "scattering_potential_for_electrons_eV_ang3": 90.0, "impurity_bands_in_the_gap": [{"mean_eV": 0.08, "range_eV": [-0.05, 0.28], "filled_percent": 100, "on_the_dopant_percent": 25, "on_its_neighbours_percent": 9, "can_hold_electrons": 2}], "energies_looked_at_eV": [-1.2, 5.8]}, "TASK, a meta-GGA made for band gaps": {"k_mesh": "4×4×4, shifted off Γ", "spin": "It was run without spin.", "outcome": "Each dopant gives 1 free electron to the host's conduction band, or 1.2×10²¹ cm⁻³.", "undoped_gap_eV": 2.987, "conduction_edge": {"shift_eV": -0.093, "weight_kept_percent": 92, "on_the_dopant_percent": 0.6}, "valence_edge": {"note": "It isn't well defined, since the dopant spreads its weight over levels that lie well apart.", "split_between": [{"shift_eV": -0.246, "weight_percent": 44}, {"shift_eV": 0.291, "weight_percent": 50}]}, "free_electrons": {"with_the_dopant": {"fermi_level_above_the_conduction_edge_eV": 1.265, "optical_mass_in_electron_masses": 0.461, "unscreened_plasma_energy_eV": 1.91}, "undoped_in_a_uniform_background": {"gap_change_eV": -0.045, "fermi_level_above_the_conduction_edge_eV": 1.334, "absorption_edge's_rise_eV": 1.478, "optical_mass_in_electron_masses": 0.443, "unscreened_plasma_energy_eV": 1.95}, "undoped_with_rigid_bands": {"fermi_level_above_the_conduction_edge_eV": 1.325, "absorption_edge's_rise_eV": 1.514, "optical_mass_in_electron_masses": 0.444, "optical_mass_by_axis": {"across c": 0.465, "along c": 0.409}, "unscreened_plasma_energy_eV": 1.95, "states_at_the_fermi_level_per_eV_cm3": 2e+21}}, "band_at_the_fermi_surface": {"slope_over_the_undoped_band's": 0.97, "with_only_the_seven_nearest_put_down_to_the_array": 0.95, "with_the_array's_own_slowing": 0.89, "weight_kept_percent": 84, "on_the_dopant_percent": 0.5, "mostly_in_its_shell": "p", "on_the_replaced_atom_when_undoped_percent": 1.8}, "scattering_potential_for_electrons_eV_ang3": 120.0, "impurity_bands_in_the_gap": [{"mean_eV": 0.09, "range_eV": [-0.05, 0.29], "filled_percent": 100, "on_the_dopant_percent": 25, "on_its_neighbours_percent": 9, "can_hold_electrons": 2}], "energies_looked_at_eV": [-1.1, 6.4]}, "LAK, a meta-GGA made for gaps and bonding": {"k_mesh": "4×4×4, shifted off Γ", "spin": "It was run without spin.", "outcome": "Each dopant gives 1 free electron to the host's conduction band, or 1.2×10²¹ cm⁻³.", "undoped_gap_eV": 2.704, "conduction_edge": {"shift_eV": -0.056, "weight_kept_percent": 92, "on_the_dopant_percent": 0.7}, "valence_edge": {"note": "It isn't well defined, since the dopant spreads its weight over levels that lie well apart.", "split_between": [{"shift_eV": -0.232, "weight_percent": 45}, {"shift_eV": 0.289, "weight_percent": 48}]}, "free_electrons": {"with_the_dopant": {"fermi_level_above_the_conduction_edge_eV": 1.242, "optical_mass_in_electron_masses": 0.475, "unscreened_plasma_energy_eV": 1.88}, "undoped_in_a_uniform_background": {"gap_change_eV": -0.022, "fermi_level_above_the_conduction_edge_eV": 1.304, "absorption_edge's_rise_eV": 1.466, "optical_mass_in_electron_masses": 0.459, "unscreened_plasma_energy_eV": 1.91}, "undoped_with_rigid_bands": {"fermi_level_above_the_conduction_edge_eV": 1.299, "absorption_edge's_rise_eV": 1.483, "optical_mass_in_electron_masses": 0.46, "optical_mass_by_axis": {"across c": 0.478, "along c": 0.427}, "unscreened_plasma_energy_eV": 1.91, "states_at_the_fermi_level_per_eV_cm3": 2e+21}}, "band_at_the_fermi_surface": {"slope_over_the_undoped_band's": 0.97, "with_only_the_seven_nearest_put_down_to_the_array": 0.95, "with_the_array's_own_slowing": 0.9, "weight_kept_percent": 85, "on_the_dopant_percent": 0.6, "mostly_in_its_shell": "p", "on_the_replaced_atom_when_undoped_percent": 1.7}, "scattering_potential_for_electrons_eV_ang3": 98.0, "impurity_bands_in_the_gap": [{"mean_eV": 0.1, "range_eV": [-0.04, 0.29], "filled_percent": 100, "on_the_dopant_percent": 25, "on_its_neighbours_percent": 9, "can_hold_electrons": 2}], "energies_looked_at_eV": [-1.1, 6.1]}, "agreement": "The methods agree on the number of free carriers. Against the rigid bands', the optical mass changes by no more than 8% in HSE06, r²SCAN, TASK and LAK."}, "run_times": ["PBEsol relaxation of a doped cell in VASP, 6 runs (72 atoms): 140 to 505 s each on 8 vCPUs (AMD EPYC, Intel Xeon).", "r²SCAN relaxation of a doped cell in VASP, 3 runs (72 atoms): 2,157 to 3,617 s each on 32 vCPUs (AMD EPYC).", "r²SCAN bands of the doped cell in VASP (72 atoms): 754 s on 32 vCPUs (AMD EPYC).", "r²SCAN stress of the doped cell in VASP (72 atoms): 1,594 s on 16 vCPUs (AMD EPYC).", "r²SCAN stress of the undoped cell in VASP (72 atoms): 1,256 s on 16 vCPUs (AMD EPYC).", "r²SCAN bands of the undoped cell in VASP (72 atoms): 495 s on 32 vCPUs (AMD EPYC).", "r²SCAN bands of the undoped cell with carriers in a uniform background in VASP (72 atoms): 407 s on 32 vCPUs (Intel Xeon).", "TASK bands of the doped cell in VASP (72 atoms): 704 s on 32 vCPUs (AMD EPYC).", "TASK bands of the undoped cell in VASP (72 atoms): 586 s on 32 vCPUs (AMD EPYC).", "TASK bands of the undoped cell with carriers in a uniform background in VASP (72 atoms): 697 s on 32 vCPUs (AMD EPYC).", "LAK bands of the doped cell in VASP (72 atoms): 837 s on 32 vCPUs (Intel Xeon).", "LAK bands of the undoped cell in VASP (72 atoms): 437 s on 32 vCPUs (AMD EPYC).", "LAK bands of the undoped cell with carriers in a uniform background in VASP (72 atoms): 468 s on 32 vCPUs (AMD EPYC).", "HSE06 bands of the doped cell in VASP (72 atoms): 4,715 s on 32 vCPUs (AMD EPYC).", "HSE06 bands of the undoped cell in VASP (72 atoms): 3,300 s on 32 vCPUs (AMD EPYC).", "HSE06 bands of the undoped cell with carriers in a uniform background in VASP (72 atoms): 4,248 s on 32 vCPUs (AMD EPYC)."]}